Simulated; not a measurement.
{"formula": "MgMn(SeO4)2", "space_group": "I-4m2", "property": "relaxed structure and formation energy", "method": {"name": "r²SCAN+U (U = 1.7 eV on Mn)", "program": "dft", "known_error": "On oxides and halides with a U in our tests, it missed measured formation enthalpies by 0.03 eV per atom and volumes by 1% on average. Its competing phases and elements may have used any of our builds. Put on one zero, their energies agreed within 0.13 meV per atom in nine of ten, but about one magnetic run in fifty ended in another state."}, "notes": ["A learned potential took the relaxation's first steps, and DFT finished it. No distortion of lower symmetry was looked for, except any that an order of spins or orbitals brings, so the crystal may be unstable against one.", "The hull is built from a list of measured and predicted phases of these elements, in the same method. Most of those were relaxed by a learned potential and then loosely by DFT, which in a few left the potential's cell as it was.", "The energies of the metals with a U, and of O₂, F₂ and Cl₂, each have a shift that is fitted to measured formation enthalpies.", "A label such as Se1 counts that element's sites, in the structure's order.", "The formation energy is relative to hcp Mg, Mn's fitted energy, trigonal Se and O₂'s fitted energy.", "Our list of phases has no other structure of this formula, so none was compared.", "Its gap is called direct or indirect in the zone of the magnetic cell, which is twice as large as the crystal's primitive cell and folds its bands.", "In our tests on oxides of divalent Mn or Ni, the gap in r²SCAN with a U was mostly too narrow, by up to 1.8 eV.", "r²SCAN+U can choose the wrong magnetic order, or give one to a crystal that really has none."], "values": {"formation_energy_eV_per_atom": -1.418, "energy_above_hull_meV_per_atom": 98, "band_gap_eV": 3.07, "gap_is_direct": false, "least_direct_gap_eV": 3.08, "density_g_per_cm3": 4.27, "volume_Å3_per_atom": 11.82, "magnetic_order": "antiferromagnetic", "kind_of_order_is_decided_in_this_method": true, "net_moment_μB_per_formula_unit": 0.0, "dimensions_of_bonding": 3, "is_polar": false, "nearest_neighbours_Å": {"Se–O": 1.65, "Mg–O": 2.19, "Mn–O": 2.21}, "neighbours": {"Mg": "8 O (4 at 2.19 and 4 at 2.34 Å) [distorted MgO₈ triangular dodecahedron]", "Mn": "8 O (4 at 2.21 and 4 at 2.37 Å)", "Se1": "4 O at 1.65 Å [SeO₄ tetrahedron, angles 99 to 115°]", "Se2": "4 O at 1.65 Å [SeO₄ tetrahedron, angles 102 to 114°]", "O1": "1 Se at 1.65 Å, 1 Mn at 2.21 Å and 1 Mg at 2.34 Å", "O2": "1 Se at 1.65 Å, 1 Mg at 2.19 Å and 1 Mn at 2.37 Å"}, "shortest_distances_of_other_pairs_Å": {"Mg–Mn": 3.74}, "lowest_mixture_of_other_formulas": [{"formula": "MgSeO4", "space_group": "Cmcm", "share_of_atoms": 0.5, "formation_energy_eV_per_atom": -1.665, "structure_is_from": "the Materials Project"}, {"formula": "Mn(SeO3)2", "space_group": "P2_1/c", "share_of_atoms": 0.375, "formation_energy_eV_per_atom": -1.211, "structure_is_from": "the Materials Project"}, {"formula": "MnO2", "space_group": "P4_2/mnm", "share_of_atoms": 0.125, "formation_energy_eV_per_atom": -1.836, "structure_is_from": "the Materials Project"}], "energy_above_that_mixture_meV_per_atom": 98}, "structure": {"cell": {"a": 6.832, "c": 6.079}, "sites": [["Mg", "2a", 0, 0, 0], ["Mn", "2c", 0, 0.5, 0.25], ["Se", "2b", 0, 0, 0.5], ["Se", "2d", 0, 0.5, 0.75], ["O", "8i", 0.1836, 0, 0.6754], ["O", "8i", 0.3134, 0, 0.079]], "relaxed_in": "r²SCAN+U (U = 1.7 eV on Mn)", "before_relaxation": {"source": "a calculated one from the Alexandria database", "space_group": "I-4m2", "cell": {"a": 6.98, "c": 6.12}, "sites": [["Mg", "2a", 0, 0, 0], ["Mn", "2c", 0, 0.5, 0.25], ["Se", "2b", 0, 0, 0.5], ["Se", "2d", 0, 0.5, 0.75], ["O", "8i", 0.1819, 0, 0.6792], ["O", "8i", 0.315, 0, 0.0756]]}}, "notes_on_the_results": {"notes": ["Through its 8 O, Mg shares edges with 4 Mn and 2 Se, and corners with 4 Se. Through its 8 O, Mn shares edges with 4 Mg and 2 Se, and corners with 4 Se. Through its 4 O, Se1 shares edges with 2 Mg, and corners with 4 Mn. Through its 4 O, Se2 shares edges with 2 Mn, and corners with 4 Mg.", "Occupations of the d shells' natural orbitals, out of 1 for each spin, with U = 1.7 eV on Mn: Mn, majority 1.00 × 3, 0.99, 0.98 and minority 0.06, 0.04 × 3, 0.02."]}, "run_times": {"relaxation_and_ground_state": ["The learned potential PET-OMat, first guess at the structure, which DFT may not use (12 atoms): 8 s on 4 vCPUs (AMD EPYC).", "r²SCAN+U single point, 7 runs (spin-polarised): from 11 s (12 atoms, 4×4×4 k-mesh, light settings) to 29 s (48 atoms, 16 k-points, light settings) on 4 vCPUs (AMD EPYC), summing to 2.2 min.", "r²SCAN+U single point (24 atoms, 128 k-points, spin-polarised): 21 s on 16 vCPUs (AMD EPYC).", "r²SCAN+U relaxation (12 atoms, 4×4×4 k-mesh, spin-polarised, 7 steps): 18 s on 4 vCPUs (AMD EPYC).", "r²SCAN+U single point with band energies, 2 runs (24 atoms, 128 k-points, spin-polarised): 23 s (bands at 15 k-points) and 41 s (bands at 56 k-points) on 16 vCPUs (AMD EPYC).", "Together these used 33 vCPU-minutes."]}}